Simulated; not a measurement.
{"formula": "PbAlO(BO3)", "space_group": "Pnma", "property": "relaxed structure and ground state", "method": {"name": "r²SCAN+D4", "program": "dft", "in_general": "The crystal is relaxed with density functional theory in a plane-wave PAW code, using r²SCAN+D4, with spin. That is r²SCAN, a meta-GGA functional, with the D4 correction for dispersion forces. DFT starts from a learned potential's guess (PET-MAD or PET-OMat) where that lies near the starting structure, and from the starting structure too where the guess goes far. A few collinear magnetic orders are tried wherever a moment survives, and the relaxation keeps the starting symmetry unless such an order lowers it. All this is at 0 K, for perfectly ordered crystals, without zero-point energy, spin–orbit coupling or a Hubbard U. D4 adds an attraction between pairs of atoms, whose strength goes by their elements, their numbers of neighbours and their estimated charges, and a term for triples. For many elements the pairs' strength can change abruptly with the number of neighbours, which put steps of up to 40 meV per atom in the energies of their measured crystals as we scaled the cells. Such steps turned up with Be, Na, Mg, K, Ca, Cr, Mn, Fe, Co, Ni, Rb, Sr, Tc, Ru, Pd, In, Sn, Cs, Ba, Eu, Re, Os, Tl and Pb, though seldom with some of them. Smaller ones, of up to about 7 meV per atom, also turned up with some of the other elements, most often Mo and W.", "caveats": ["Spin–orbit coupling, which is left out, may narrow this gap. In our tests on 186 insulators with lead, pooled over methods from PBE and r²SCAN to hybrids and G₀W₀, it took 0.3 eV off the gap in the median, and up to 1.4."]}, "notes": ["The dispersion term of r²SCAN+D4 can change abruptly with an atom's number of neighbours. As we scaled measured crystals' cells, this put steps of up to 13 meV per atom in the energies of some with Pb. We didn't check this crystal or its elements' references for such a step. One could make its cell and energy wrong."], "values": {"volume_Å3_per_atom": 11.45, "density_g_per_cm3": 6.4, "formation_energy_eV_per_atom": -2.568, "band_gap_eV": 3.34, "least_direct_gap_eV": 3.44, "magnetic_order": "none"}, "structure": {"cell": {"a": 6.941, "b": 5.733, "c": 8.054}, "sites": [["Pb", "4c", 0.0618, 0.25, 0.3622], ["Al", "4a", 0, 0, 0], ["B", "4c", 0.2713, 0.25, 0.7575], ["O", "4c", 0.1658, 0.25, 0.902], ["O", "4c", 0.3996, 0.25, 0.3896], ["O", "8d", 0.1732, 0.5431, 0.1845]], "relaxed_in": "r²SCAN+D4", "starting_structure": "a measured one from the Crystallography Open Database", "before_relaxation": {"space_group": "Pnma", "cell": {"a": 6.921, "b": 5.713, "c": 8.021}, "sites": [["Pb", "4c", 0.0623, 0.25, 0.3619], ["Al", "4a", 0, 0, 0], ["B", "4c", 0.2701, 0.25, 0.7585], ["O", "4c", 0.1669, 0.25, 0.9039], ["O", "4c", 0.4002, 0.25, 0.3885], ["O", "8d", 0.1722, 0.5436, 0.1844]]}}, "measured": ["Measured at an unlisted temperature: a = 6.921 Å, b = 5.713 Å and c = 8.021 Å (Park et al., Solid State Sciences 5, 565, 2003; COD 1533961). The relaxed volume is 1.1% larger. In the measured cell, the relaxed fractional coordinates put every atom within 0.02 Å of its measured place."], "notes_on_the_results": {"notes": ["Relaxed PbAlO(BO₃): space group Pnma, 28 atoms in the primitive cell, 11.45 Å³ per atom, 6.40 g/cm³", "Neighbours: Pb has 4 O (1 at 2.32, 2 at 2.34 and 1 at 2.35 Å) [PbO₄, all to one side, with angles of 68, 74, 92 and 124°]. Al has 6 O (2 at 1.82, 2 at 1.93 and 2 at 2.00 Å) [AlO₆ octahedron, angles 81 to 99°]. B has 3 O at 1.38 Å. O1 has 1 B at 1.38 Å and 2 Al at 2.00 Å. O2 has 2 Al at 1.82 Å (103° apart) and 2 Pb at 2.32 and 2.35 Å. O3 has 1 B at 1.38 Å, 1 Al at 1.93 Å (B–O–Al 128°) and 1 Pb at 2.34 Å. The shortest Al–Al distance is 2.87 Å, Pb–Al 3.28 Å and Pb–Pb 3.73 Å.", "Formation energy: −2.568 eV per atom, from fcc Pb (space group Fm-3m), fcc Al (space group Fm-3m), α-rhombohedral B (space group R-3m) and O₂ molecules.", "Magnetism: no moments survive from a start with parallel spins.", "Band gap (r²SCAN+D4): 3.34 eV, indirect, from Γ to a point near k = (0, 0.23, 0.25). The least direct gap is 3.44 eV, at a point near k = (0, 0.07, 0). Spin–orbit coupling, which is left out, may narrow this gap. In our tests on 186 insulators with lead, pooled over methods from PBE and r²SCAN to hybrids and G₀W₀, it took 0.3 eV off the gap in the median, and up to 1.4. Here k is in the reciprocal axes of the conventional cell."]}, "run_times": {"this_calculation": ["r²SCAN+D4 single point (28 atoms, 36 k-points, spin-polarised): 34 s on 4 vCPUs (AMD EPYC).", "r²SCAN+D4 single point (28 atoms, 120 k-points): 13 s on 16 vCPUs (Intel Xeon).", "r²SCAN+D4 relaxation (28 atoms, 36 k-points, 6 steps): 8 s on 16 vCPUs (AMD EPYC).", "r²SCAN+D4 single point with band energies, 3 runs (28 atoms, 36 k-points): from 5 s (bands at 21 k-points) to 19 s (bands at 79 k-points) on 16 vCPUs (AMD EPYC), summing to 29 s.", "Together these used 16 vCPU-minutes."]}}